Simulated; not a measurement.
{"formula": "Rb3Bi3SnS8", "space_group": "R-3m", "property": "refractive index and optical absorption", "method": {"name": "r²SCAN+rVV10 by independent particles, moved to HSE06's gap, without excitons, local fields, phonons or spin–orbit coupling", "program": "dft", "known_error": "In our tests on 54 crystals with direct gaps over 1.2 eV, it missed the refractive index measured below the gap by 3% on average, while Abbe numbers were about a quarter too high, and absorption near the edge was often only half the measured."}, "notes": ["If p, d or f levels of Bi form a band edge, spin–orbit coupling mixes them, which can brighten a weak or forbidden transition, though not one that parity forbids, and can shrink the spread between polarisations.", "The onsets share the error of HSE06's gap. In our tests on 150 semiconductors to which it gave 1 to 4 eV, HSE06 missed the measured gap by 0.3 eV on average, and was up to about 1 eV too narrow in ionic ones.", "Coordinates of k are in the reciprocal axes of the conventional cell."], "caution": "Some of these results are doubtful; see the notes after them.", "structure": {"cell": {"a": 8.053, "c": 23.528}, "sites": [["Rb", "9d", 0.5, 0, 0.5], ["Bi", "9e", 0.5, 0, 0], ["Sn", "3a", 0, 0, 0], ["S", "6c", 0, 0, 0.2656], ["S", "18h", 0.1533, 0.8467, 0.063]], "relaxed_in": "r²SCAN+rVV10", "starting_structure": "a calculated one from the Alexandria database"}, "values": {"refractive_index_at_long_wavelengths": 2.57, "electronic_permittivity": 6.6, "refractive_index_at_589_nm": 2.8, "refractive_index_at_589_nm_by_polarisation": {"across c": 2.92, "along c": 2.56}, "birefringence_at_long_wavelengths": 0.252, "birefringence_at_589_nm": 0.36, "abbe_number": null, "onset_of_direct_absorption_at_1_per_μm_eV": 2.53, "onset_above_band_gap_eV": 0.65, "onset_of_direct_absorption_at_10_per_μm_eV": 3.26, "direct_absorption_at_589_nm_per_μm": 0, "efficiency_of_an_ideal_solar_cell_0.5_μm_thick_by_direct_absorption_percent": 7.6}, "ground_state": {"method": "r²SCAN+rVV10", "program": "dft", "energy_above_hull_meV_per_atom": 16, "magnetic_order": "none"}, "notes_on_the_results": {"notes": ["Every transition is moved up by 0.55 eV, which makes the least direct gap 2.47 eV, as in HSE06. The band gap in HSE06 is 1.87 eV, and without phonons nothing is absorbed between the two.", "The transition across r²SCAN+rVV10's least direct gap, at a point near k = (0.16, 0.16, 0), is weak: its Kane energy 2|p|²/m is 0.01 eV, as a mean over polarisations (0.02 across c and 0.00 along c). The first transition at that point whose mean Kane energy is 1 eV or more lies 1.39 eV higher.", "Some polarisation reaches 1 per μm at 2.51 eV, and at 2.97 eV all of them do, a spread of 0.45 eV. By axis, it is first reached at 2.51 eV across c and 2.97 eV along c. In between, the strongest absorption falls back to 1.2 per μm, at 2.80 eV.", "Up to 9 eV, the mean ε₂, smoothed by 0.1 eV, has peaks of 0.47 at 2.7 eV, 14 at 4.4 eV and 4.5 at 7.5 eV.", "The mean index rises by 0.2824 from 656 to 486 nm, for an Abbe number of 6.4, which doesn't count, since the crystal absorbs at or near those wavelengths.", "Sunlight (AM1.5G) offers 17.7 mA/cm² above the band gap of 1.87 eV, of which a film 500 nm thick on a mirror, with no reflection at its front, absorbs 5.4 by direct transitions. With only the radiative loss of a perfect absorber with that gap, a film's efficiency would be 7.6%. With so indirect a gap a real film also absorbs with a phonon's help, as silicon does, and could be far more efficient.", "Spin–orbit coupling, which is left out, narrows the least direct gap by 0.22 eV, and may move the onsets by as much.", "The remaining notes are on the crystal's structure and ground state.", "Spin–orbit coupling narrows the gap in r²SCAN+rVV10 little, if at all. In our tests on such compounds of Pb, Bi or Po, that gap was typically 20 to 30% narrower than HSE06's, which may itself be too wide."]}, "run_times": {"this_property": ["HSE06 single point with band energies (15 atoms, 50 k-points, bands at 3 k-points): 34 s on 16 vCPUs (AMD EPYC).", "r²SCAN+rVV10 single point with independent-particle optics (15 atoms, 50 k-points, 145 bands, k·p interpolation between the k-points): 34 s on 4 vCPUs (AMD EPYC).", "r²SCAN+rVV10 single point with independent-particle optics (15 atoms, 50 k-points, 1 k-point for the optics, 29 empty bands): 23 s on 4 vCPUs (AMD EPYC).", "Together these used 13 vCPU-minutes."]}}